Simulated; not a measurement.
{"material": "amorphous SiO₂/largely crystalline HfO₂ with an oxide layer of 75% Ta and 25% Ce", "family": "dipole layers between amorphous silica and largely crystalline hafnia", "design": {"dopant": "Ce", "codopant": "Ta", "share": 75}, "added_cations_1e14_per_cm2": {"Ce": 1.81, "Ta": 5.44}, "method": "Learned potentials made this structure. NEP89 quenched the two films, and PET-MAD relaxed them, and then, with every mass set to 25 u, melted the middle of the stack at 5000 K, held it at 3200 K for 4.5 ps, cooled it to 1400 K in 9 ps and then to 100 K, and relaxed it. r²SCAN at 500 eV (PAW, Γ point, dipole correction) then relaxed it for up to 12 steps, towards 0.12 eV/Å. Atoms tagged 0 stayed where the potentials put them, and those tagged 2 moved as one body. The undoped stacks' and crystalline oxides' values were calculated beforehand in the DFT code, with the same PAW files. A threshold shift is the vacuum step of a blank, which is the same stack with a layer of HfO₂, less this stack's.", "check_against_measurements": "This method missed its check: for six elements, differences between mean shifts were 0.32 V off, where 0.25 was allowed and predicting no change gives 0.44. That supports a large change's direction, and not its size. The other quantities are unchecked. No measured shift was compared for Ce.", "limits": "There is no silicon channel, gate metal or fixed charge, and the layer was put at the interface by hand. The potentials have no explicit long-range electrostatics. PET-MAD's energies favour large dipoles more than r²SCAN's do, so it probably exaggerates differences between layers. The slab's free faces can set its gap. The melt's height is fixed by an assumed volume for each oxide, which the added thickness mostly repeats.", "note": "This is one small glass. Its step scatters from glass to glass by 0.6 to 1.2 V, depending on the layer, so only the mean of many is a prediction. A state's shares are as the DFT code divides it among the atoms, and another division would give other shares.", "zero_of_the_shifts": "The blank only adds HfO₂ to HfO₂, which should shift nothing, yet its vacuum step lies 0.26 ± 0.05 V from that of the stack with no layer, for an unknown cause. So the zero of these shifts is unsure by about that much, and those from the blank were mostly more negative than the measured ones.", "threshold_shift_of_all_cells_V": {"mean": -0.377, "standard_error": 0.063, "cells": 125, "mean_from_the_stack_with_no_layer": -0.113}, "r2SCAN": {"vacuum_step_hafnia_less_silica_eV": -0.09, "slab_gap_eV": 1.802, "highest_filled_state_shares": {"Si": 0.0, "O": 0.96, "Hf": 0.04, "Ta": 0.0, "Ce": 0.0}, "lowest_empty_state_shares": {"Si": 0.0, "O": 0.04, "Hf": 0.0, "Ta": 0.0, "Ce": 0.96}, "threshold_shift_V": -1.314, "largest_force_left_eV_per_angstrom": 0.116, "dopants": {"Ce": {"effective_coordination_number": 5.16, "oxygen_bond_angstrom": 2.216, "share_of_its_oxygens_on_Si": 0.1, "share_of_its_oxygens_on_Hf": 0.5}, "Ta": {"effective_coordination_number": 4.62, "oxygen_bond_angstrom": 1.915, "share_of_its_oxygens_on_Si": 0.23, "share_of_its_oxygens_on_Hf": 0.5}}, "Si_O_Si_bridges": 45, "oxygens_on_one_Si": 6, "O_O_bonds": 0}, "structure_from_the_learned_potentials": {"cell_angstrom": [10.5, 10.5, 29.0], "elements": "Si O Si O O Si Si O Si O O O O Si O Si O O O O Si O Si O O Si Si Si O O O O Si O O Si O O O Si O O O Si O Si O O O O O O O Si Si O O O O O O O Si Si Si O Si O O Si O O O Hf O O O Hf Hf O Hf O O O O O O O O O O Hf O O O Hf O O O Hf O O O O O Hf O O O Hf O Hf O Hf Hf O Hf O O O O O Hf Hf O Hf Hf O O O Hf O Hf Hf O O Hf O O O Hf O Hf Hf O O O O O Ta O O O O O O O Ta Ce O O O Ta Ce Ta Ta O Ta O O O", "tags": "000011000110111111111010000111101010110101001101010011001110000000001100122111212212122122211111112122112221221221221211122211112212211221222111111111111111111111111111111", "positions_angstrom": [[4.75, 7.036, 8.348], [2.42, 5.132, 5.602], [0.911, 1.338, 5.867], [9.968, 1.146, 5.098], [8.223, 0.825, 11.718], [7.299, 5.646, 8.993], [4.015, 5.354, 5.979], [6.361, 6.863, 8.558], [9.177, 10.267, 5.531], [10.167, 8.047, 9.447], [5.521, 0.943, 11.571], [8.077, 5.046, 7.7], [0.746, 6.711, 13.732], [4.177, 0.722, 10.683], [6.343, 4.672, 9.873], [9.044, 7.63, 10.5], [3.0, 4.397, 9.942], [9.6, 7.355, 12.023], [4.524, 0.8, 9.098], [2.103, 8.777, 9.127], [1.62, 4.632, 9.134], [4.184, 5.686, 7.588], [3.009, 8.405, 10.423], [8.884, 2.545, 7.812], [4.571, 6.675, 5.191], [6.017, 2.934, 5.954], [1.333, 4.062, 6.195], [6.918, 1.575, 11.098], [2.02, 7.858, 11.6], [4.39, 7.806, 20.103], [3.654, 9.751, 11.005], [9.097, 10.41, 7.171], [0.404, 3.641, 11.733], [2.568, 8.235, 5.21], [4.626, 3.965, 11.872], [8.727, 3.839, 6.839], [8.255, 9.043, 10.599], [7.014, 1.349, 9.487], [7.56, 3.459, 5.75], [9.856, 6.149, 13.13], [10.188, 4.301, 6.202], [7.08, 3.07, 11.669], [1.618, 2.688, 5.361], [0.97, 7.788, 8.563], [1.335, 6.208, 8.819], [9.229, 10.329, 10.877], [4.386, 8.223, 7.287], [10.412, 9.923, 11.935], [6.209, 0.022, 7.206], [9.767, 0.635, 9.59], [0.701, 8.116, 7.028], [10.209, 9.089, 5.01], [0.46, 3.943, 10.099], [3.196, 3.523, 11.293], [6.171, 10.5, 5.576], [0.667, 1.459, 7.466], [8.353, 6.272, 10.049], [1.938, 3.842, 12.258], [4.118, 7.36, 9.821], [5.818, 1.536, 5.115], [7.659, 10.104, 5.0], [1.819, 3.884, 7.717], [4.148, 8.184, 5.665], [5.887, 1.155, 8.316], [1.2, 8.951, 5.724], [4.926, 4.071, 5.562], [9.696, 1.158, 8.056], [5.078, 9.391, 5.075], [9.926, 4.754, 12.39], [6.129, 4.366, 11.456], [1.77, 10.483, 5.736], [5.759, 2.565, 7.525], [6.925, 7.776, 20.302], [4.373, 2.538, 23.575], [0.373, 9.542, 21.987], [9.948, 4.418, 16.567], [6.448, 1.852, 18.074], [5.517, 9.48, 19.83], [7.039, 7.788, 22.472], [9.655, 0.756, 20.061], [4.376, 6.037, 23.574], [3.23, 0.789, 23.997], [0.371, 8.81, 15.053], [5.672, 7.787, 23.945], [2.227, 9.704, 13.6], [0.375, 6.04, 21.987], [5.623, 9.541, 21.989], [8.703, 6.149, 14.27], [0.42, 4.288, 23.942], [8.149, 2.538, 22.184], [8.151, 6.038, 22.182], [2.998, 7.677, 18.592], [9.662, 7.905, 20.062], [1.996, 9.57, 18.462], [1.745, 6.059, 18.374], [5.742, 6.122, 19.8], [9.654, 9.564, 18.025], [5.133, 2.762, 15.601], [8.479, 4.288, 23.995], [0.393, 6.098, 19.871], [5.62, 2.539, 21.988], [3.231, 7.789, 23.996], [1.16, 2.38, 18.297], [1.681, 7.803, 20.309], [0.37, 2.537, 21.984], [9.625, 2.537, 23.571], [3.229, 4.289, 24.0], [2.459, 4.815, 15.844], [5.671, 4.287, 23.944], [9.628, 9.537, 23.575], [6.836, 0.822, 20.37], [9.624, 6.037, 23.572], [0.423, 0.789, 23.944], [5.486, 2.357, 19.789], [1.788, 4.288, 22.471], [2.901, 9.539, 22.185], [2.68, 1.165, 18.49], [5.624, 6.038, 21.987], [3.959, 2.891, 18.569], [6.309, 4.213, 20.229], [4.409, 5.955, 18.316], [8.482, 0.79, 23.999], [4.375, 9.539, 23.574], [7.038, 0.788, 22.473], [7.077, 9.575, 18.545], [0.427, 9.607, 19.824], [2.398, 9.559, 15.68], [4.317, 0.587, 19.716], [2.898, 2.539, 22.186], [2.902, 6.037, 22.185], [0.103, 2.72, 19.875], [5.671, 0.79, 23.946], [1.788, 0.788, 22.47], [9.234, 9.737, 15.899], [1.621, 0.828, 20.358], [8.15, 9.539, 22.191], [1.79, 7.788, 22.471], [8.888, 2.74, 18.589], [8.481, 7.786, 23.998], [0.422, 7.79, 23.943], [7.037, 4.288, 22.471], [9.479, 4.654, 19.755], [8.289, 7.89, 18.607], [8.214, 0.783, 18.687], [5.676, 5.672, 15.391], [3.152, 1.917, 11.025], [1.399, 4.306, 20.43], [4.801, 8.786, 17.765], [7.764, 8.368, 16.41], [9.281, 1.354, 13.726], [7.292, 6.072, 18.421], [4.184, 8.896, 15.172], [10.491, 0.988, 15.001], [8.506, 10.168, 14.059], [2.869, 0.703, 16.567], [6.521, 5.606, 12.425], [7.937, 2.414, 14.49], [6.809, 2.172, 16.121], [0.875, 6.092, 16.295], [6.045, 0.276, 15.839], [2.332, 7.743, 16.589], [10.308, 2.257, 12.277], [6.776, 6.36, 14.161], [4.213, 4.349, 16.781], [5.778, 9.025, 16.104], [8.681, 4.594, 17.911], [9.72, 6.478, 17.924], [0.919, 8.637, 13.008], [7.244, 3.921, 16.803], [8.378, 0.912, 16.643], [6.374, 8.105, 14.252]]}, "structure_after_r2SCAN": {"cell_angstrom": [10.5, 10.5, 29.0], "elements": "Si O Si O O Si Si O Si O O O O Si O Si O O O O Si O Si O O Si Si Si O O O O Si O O Si O O O Si O O O Si O Si O O O O O O O Si Si O O O O O O O Si Si Si O Si O O Si O O O Hf O O O Hf Hf O Hf O O O O O O O O O O Hf O O O Hf O O O Hf O O O O O Hf O O O Hf O Hf O Hf Hf O Hf O O O O O Hf Hf O Hf Hf O O O Hf O Hf Hf O O Hf O O O Hf O Hf Hf O O O O O Ta O O O O O O O Ta Ce O O O Ta Ce Ta Ta O Ta O O O", "tags": "000011000110111111111010000111101010110101001101010011001110000000001100122111212212122122211111112122112221221221221211122211112212211221222111111111111111111111111111111", "positions_angstrom": [[4.75, 7.036, 8.348], [2.42, 5.132, 5.602], [0.911, 1.338, 5.867], [9.968, 1.146, 5.098], [8.289, 0.831, 11.708], [7.307, 5.651, 8.999], [4.015, 5.354, 5.979], [6.361, 6.863, 8.558], [9.177, 10.267, 5.531], [10.164, 7.98, 9.434], [5.578, 0.946, 11.562], [8.077, 5.046, 7.7], [0.892, 6.84, 13.687], [4.223, 0.734, 10.689], [6.361, 4.671, 9.872], [9.063, 7.614, 10.528], [3.093, 4.388, 9.899], [9.635, 7.365, 12.033], [4.528, 0.824, 9.094], [2.085, 8.809, 9.12], [1.715, 4.68, 9.109], [4.184, 5.686, 7.588], [3.026, 8.43, 10.39], [8.884, 2.545, 7.812], [4.571, 6.675, 5.191], [6.017, 2.934, 5.954], [1.333, 4.062, 6.195], [6.978, 1.568, 11.086], [2.071, 7.874, 11.577], [5.118, 8.139, 19.948], [3.721, 9.75, 10.956], [9.097, 10.41, 7.171], [0.516, 3.728, 11.668], [2.568, 8.235, 5.21], [4.706, 3.975, 11.865], [8.727, 3.839, 6.839], [8.305, 9.044, 10.613], [7.036, 1.328, 9.47], [7.56, 3.459, 5.75], [10.01, 6.206, 13.145], [10.188, 4.301, 6.202], [7.154, 3.067, 11.632], [1.618, 2.688, 5.361], [0.97, 7.788, 8.563], [1.455, 6.245, 8.767], [9.28, 10.329, 10.871], [4.386, 8.223, 7.287], [10.528, 9.976, 11.863], [6.209, 0.022, 7.206], [9.79, 0.62, 9.568], [0.701, 8.116, 7.028], [10.209, 9.089, 5.01], [0.525, 4.081, 10.062], [3.286, 3.541, 11.272], [6.171, 10.5, 5.576], [0.667, 1.459, 7.466], [8.346, 6.275, 10.066], [2.037, 3.91, 12.221], [4.111, 7.359, 9.804], [5.818, 1.536, 5.115], [7.659, 10.104, 5.0], [1.819, 3.884, 7.717], [4.148, 8.184, 5.665], [5.887, 1.155, 8.316], [1.2, 8.951, 5.724], [4.926, 4.071, 5.562], [9.696, 1.158, 8.056], [5.078, 9.391, 5.075], [10.079, 4.8, 12.417], [6.212, 4.376, 11.469], [1.77, 10.483, 5.736], [5.759, 2.565, 7.525], [7.652, 8.058, 20.197], [5.138, 2.855, 23.46], [1.138, 9.859, 21.871], [10.674, 4.756, 16.423], [7.134, 2.22, 18.022], [6.248, 9.79, 19.769], [7.804, 8.105, 22.357], [10.397, 1.071, 19.927], [5.141, 6.354, 23.458], [3.995, 1.106, 23.881], [0.857, 8.944, 15.031], [6.437, 8.103, 23.829], [2.485, 9.856, 13.37], [1.14, 6.357, 21.871], [6.389, 9.858, 21.873], [8.909, 6.14, 14.319], [1.185, 4.605, 23.826], [8.914, 2.855, 22.068], [8.917, 6.355, 22.066], [3.718, 7.971, 18.441], [10.395, 8.197, 19.932], [2.701, 9.857, 18.416], [2.461, 6.341, 18.158], [6.46, 6.414, 19.685], [10.339, 9.864, 17.91], [5.638, 3.132, 15.727], [9.245, 4.605, 23.879], [1.157, 6.388, 19.748], [6.386, 2.856, 21.872], [3.997, 8.106, 23.88], [1.946, 2.751, 18.163], [2.43, 8.064, 20.178], [1.135, 2.854, 21.868], [10.39, 2.854, 23.456], [3.994, 4.606, 23.884], [2.97, 5.225, 15.564], [6.436, 4.604, 23.829], [10.393, 9.854, 23.459], [7.558, 1.178, 20.276], [10.389, 6.354, 23.456], [1.188, 1.106, 23.828], [6.172, 2.675, 19.736], [2.553, 4.605, 22.355], [3.667, 9.856, 22.069], [3.376, 1.407, 18.389], [6.389, 6.355, 21.872], [4.612, 3.175, 18.548], [7.029, 4.516, 20.102], [5.067, 6.22, 18.27], [9.247, 1.107, 23.884], [5.14, 9.855, 23.458], [7.803, 1.105, 22.358], [7.8, 9.901, 18.519], [1.127, 9.9, 19.724], [2.972, 9.873, 15.441], [5.047, 0.861, 19.561], [3.664, 2.856, 22.07], [3.667, 6.354, 22.069], [0.864, 3.038, 19.744], [6.437, 1.107, 23.83], [2.553, 1.104, 22.354], [9.787, 10.036, 15.882], [2.35, 1.164, 20.228], [8.915, 9.856, 22.075], [2.555, 8.105, 22.355], [9.644, 3.061, 18.462], [9.246, 8.102, 23.883], [1.187, 8.107, 23.827], [7.802, 4.605, 22.355], [10.236, 4.973, 19.612], [8.967, 8.192, 18.515], [8.908, 1.134, 18.603], [5.971, 5.885, 15.51], [3.209, 1.932, 11.04], [2.17, 4.63, 20.294], [5.487, 9.021, 17.53], [8.32, 8.7, 16.338], [9.574, 1.44, 13.581], [7.995, 6.355, 18.303], [4.757, 9.391, 14.865], [10.922, 1.152, 14.755], [8.9, 10.244, 14.035], [3.397, 0.964, 16.431], [6.638, 5.591, 12.443], [8.31, 2.573, 14.331], [7.326, 2.5, 16.081], [1.426, 6.535, 16.122], [6.651, 0.59, 15.773], [3.003, 8.134, 16.434], [10.443, 2.288, 12.027], [7.01, 6.386, 14.161], [4.426, 4.63, 16.85], [6.352, 9.316, 15.87], [9.399, 4.897, 17.762], [10.393, 6.818, 17.77], [1.096, 8.788, 12.997], [8.035, 4.208, 16.602], [8.982, 1.24, 16.56], [6.839, 8.177, 14.183]]}, "run_times": ["melt and quench of 2 cells with the learned potential PET-MAD, 64 runs (171 atoms): 2,213 to 5,624 s each on 4 vCPUs (AMD EPYC, Intel Xeon).", "r²SCAN relaxation, 128 runs (171 atoms): 453 to 12,162 s each on 16 vCPUs (AMD EPYC, Intel Xeon).", "HSE06 single point, 4 runs (171 atoms): 829 to 1,451 s each on 16 vCPUs (Intel Xeon)."]}